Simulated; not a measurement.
{"step": "Si–H → bare Si + H in a nearby bond, in a cell of charge +1", "site": "a dangling bond on Si, backed by three Si", "place": "0.6 Å into the Si from interface 1, the upper (001) face of Si under HfO₂", "stack": "HfO₂ on Si(001)", "series": ["H that leaves one passivated site, to end in a nearby bond (at H111, a dangling bond on Si, backed by three Si) in a stack of HfO₂ on Si(001), by the charge", "the step X–H → bare X + H in a nearby bond, in a cell of charge +1 (X is the site's own atom), at the dangling bonds in a stack of HfO₂ on Si(001)"], "model": "The clean cell has 237 atoms and is 10.9 × 10.9 Å in the plane. It repeats 17 Å of Si and 14 Å of amorphous HfO₂, with no vacuum. The cell is a periodic stack of 17 Å of Si(001), at its own r²SCAN lattice in the plane, and 14 Å of amorphous HfO₂, of about 10.0 g/cm³. The channel's two faces have 24 Si–O and 4 Si–H bonds, and 2 Si–Si between their own atoms. The film has just enough oxygen to close every shell. The learned potentials NEP89 and PET-MAD melted the film and cooled it over about 160 ps, with restraints that kept the faces' chosen bonds, the layers and a small dipole, and kept it from crystallising. It was chosen from several such quenches for a clean gap and a weak field in the channel, in r²SCAN. r²SCAN made and undid 24 defects in it, to let it settle, and relaxed its atoms and its period. A real interface has many local structures, and this is only one model.", "method": "Plane-wave PAW DFT in our DFT code, with waves that fade out about a cutoff of 510 eV and end at 561, the one k-point (¼, ¼, ¼) and 0.01 eV of Gaussian smearing. A model of springs sketched routes for this step, with its possible partners and the sides from which they meet. A learned potential followed those, and proposed 4 routes. The meta-GGA r²SCAN took a single point at each one's top, and relaxed the ends of each, with all atoms free in a fixed lattice. It ran a climbing-image nudged elastic band of five inner images on 3 of them, and the one with about the lowest top is given, with a preference for the named bonds and for low ends. The screened hybrid HSE06 then relaxed that route's ends and band again. The values in the double range-separated hybrid HISS are single points on HSE06's structures. A charge's periodic images are removed by this study's own solution of Komsa and Pasquarello's model for layered dielectrics. A band edge is the bulk's in the same functional, lined up by the potential in its layer. Every functional's start, top and end were solved with a search for lower electronic states. This is one step at one site of one model, and another mechanism can be lower. The energies have no vibrations, tunnelling or temperature.", "known_errors": "Against 10 measured activation energies of H₂'s reaction with dangling bonds and of the H's loss, with zero-point terms, HSE06 was 0.35 eV off on average (16% of their size). That missed our marks, but beat predicting no change between like cases. The others' mean misses were: HISS 0.36 eV (17%), r²SCAN 0.39 eV (18%). At the Si and Ge of a channel, its barriers counted from H₂ in the gas were on average 0.33 eV too low (21%), and its energies to free an H atom 0.48 eV too high (18%). Some of the measured barriers count from H₂ dissolved in the oxide, which could move that first error by 0.1 eV (6%) either way. Those are all in Si, SiGe, SiC or SiO₂, and no other material's, passivant's or step's energy was checked. This stack's HSE06 barrier for holes from Si into amorphous HfO₂, as a mean over its interfaces, is 0.20 eV (8%) under the median of 6 laboratories' measurements, which span 0.6 eV. This stack's HSE06 barrier for electrons from the valence edge of Si into amorphous HfO₂, as a mean over its interfaces, is 0.07 eV (2%) under one laboratory's measurement. In 162 cases drawn at random, a wider search from another seed found a top over 0.1 eV lower in r²SCAN for 11, by up to 1.05 eV (65% of its barrier). In 124 cases, VASP's r²SCAN barrier on the same structures differed by 0.01 eV on average (0.9%).", "notes": ["In HSE06, HISS and r²SCAN the start has a hole in the stack's own bands, or on atoms further from the site. Its energy then may depend on this thin cell, so no barrier or reaction energy uses it."], "conventions": "The reaction energy is the end's less the start's. Each is this route's own local minimum, with the reactants or the products side by side, and their lowest form can lie well under it. Atoms keep their numbers in the clean stack, but for added ones and the site's own H, which follow those, and z runs across the layers. Each near atom is given in one periodic image, so a bond may cross the cell's edge. An IAO charge is an atom's charge in our DFT code's intrinsic atomic orbitals. This thin cell's gap is wider than the bulk's, so it can hold a carrier on atoms that it would leave in a thick layer.", "bonds_in_HSE06": {"broken": ["Si92–Si103", "Si100–H238"], "formed": ["Si92–H238", "Si103–H238"]}, "reverse_barrier_eV": {"HSE06": 0.97, "HISS": 1.12, "r²SCAN": 0.93}, "eV over the neutral passivated site alone and a hole at the valence edge of Si": {"top": {"HSE06": 2.16, "HISS": 2.15, "r²SCAN": 2.27}, "end": {"HSE06": 1.19, "HISS": 1.02, "r²SCAN": 1.34}}, "paths": {"HSE06": {"distance_along_it_angstrom": [0.0, 0.6, 1.32, 1.97, 2.59, 3.29, 4.06], "uncorrected_energy_eV": [0.0, 0.12, 0.78, 1.46, 1.99, 1.3, 1.02], "lengths_angstrom": {"Si92–Si103": [2.44, 2.45, 2.47, 2.45, 2.66, 2.98, 3.21], "Si92–H238": [3.26, 2.98, 2.42, 1.84, 1.59, 1.63, 1.62], "Si100–H238": [1.48, 1.47, 1.47, 1.57, 2.02, 2.65, 3.08], "Si103–H238": [4.19, 3.71, 3.13, 2.73, 2.18, 1.68, 1.66]}}, "r²SCAN": {"distance_along_it_angstrom": [0.0, 0.68, 1.28, 1.91, 2.56, 3.31, 4.03], "uncorrected_energy_eV": [0.0, 0.16, 0.66, 1.52, 2.08, 1.38, 1.15], "lengths_angstrom": {"Si92–Si103": [2.44, 2.45, 2.47, 2.46, 2.65, 3.01, 3.21], "Si92–H238": [3.27, 2.95, 2.52, 1.93, 1.59, 1.64, 1.62], "Si100–H238": [1.48, 1.48, 1.47, 1.54, 2.03, 2.7, 3.09], "Si103–H238": [4.22, 3.66, 3.14, 2.73, 2.17, 1.67, 1.65]}}}, "hydrogen's_vibrations_in_r²SCAN": {"moving_atoms_with_all_others_held": ["H238"], "harmonic_modes_per_cm": {"start": [573, 582, 2214], "top": ["851i", 634, 1658], "end": [630, 748, 1778]}, "zero_point_energy_to_add_eV": {"barrier": {"H": -0.067, "D": -0.047}, "reverse_barrier": {"H": -0.054, "D": -0.038}, "reaction_energy": {"H": -0.013, "D": -0.009}}}, "rates": {"about": "Estimates as (kT/h) exp(−barrier/kT), with any zero-point term above, and with no entropy or tunnelling. They are for atoms that already lie as at that end, so the supply of a reactant isn't in them. A barrier under 0.15 eV has none, nor has a path with no top between its ends, or an end that is held or that lies over a dip. The isotope ratio is from the harmonic partition functions of the modes above. An error of 0.1 eV is a factor of 18 at 125 °C, and of 6 at 400 °C.", "reverse at 125 °C": {"log10_per_second": {"HSE06": 1.3, "HISS": -0.6, "r²SCAN": 1.8}, "spread_in_decades": 2.4, "rate_over_that_with_D_for_every_moving_H": 1.7}, "reverse at 400 °C": {"log10_per_second": {"HSE06": 6.3, "HISS": 5.2, "r²SCAN": 6.6}, "spread_in_decades": 1.4, "rate_over_that_with_D_for_every_moving_H": 1.5}}, "electrons_in_HSE06": {"gap of Si, eV": 1.13, "start": {"iao_charges": {"H238": -0.06, "Si100": 0.06, "Si92": -0.09, "Si103": 1.07}, "hirshfeld_spins": {"Si95": 0.03, "Si104": 0.03, "Si77": 0.02, "Si86": 0.02}}, "top": {"iao_charges": {"H238": 0.04, "Si100": 0.0, "Si92": 0.01, "Si103": 1.13}, "hirshfeld_spins": {"Si100": 0.5}, "localised orbitals over the valence edge of Si": [{"eV": -0.6, "spin": "up", "filling": 1.0, "largest_shares": {"Si100": 0.28}}, {"eV": 0.6, "spin": "down", "filling": 0.0, "largest_shares": {"Si100": 0.27, "Si92": 0.07, "H238": 0.07, "Si84": 0.06}}]}, "end": {"iao_charges": {"H238": -0.17, "Si100": -0.04, "Si92": 0.21, "Si103": 1.27}, "hirshfeld_spins": {"Si100": 0.54}, "localised orbitals over the valence edge of Si": [{"eV": 0.62, "spin": "down", "filling": 0.0, "largest_shares": {"Si100": 0.35, "Si92": 0.09, "Si99": 0.05}}]}}, "ends_in_HSE06": {"start": [{"atom": "H238", "bonds_angstrom": {"Si100": 1.478}}, {"atom": "Si100", "bonds_angstrom": {"H238": 1.478, "Si91": 2.345, "Si92": 2.366, "Si99": 2.408}, "bond_angles_degrees": [106.1, 107.5, 108.6, 109.0, 111.6, 113.8]}, {"atom": "Si92", "bonds_angstrom": {"Si100": 2.366, "Si84": 2.383, "Si87": 2.395, "Si103": 2.442}, "bond_angles_degrees": [92.8, 101.7, 108.3, 112.3, 117.3, 119.7]}, {"atom": "Si103", "bonds_angstrom": {"O114": 1.63, "O105": 1.681, "Si93": 2.403, "Si92": 2.442}, "bond_angles_degrees": [102.3, 103.0, 104.8, 105.1, 119.6, 119.8]}], "end": [{"atom": "H238", "bonds_angstrom": {"Si92": 1.616, "Si103": 1.661}, "bond_angles_degrees": [156.9]}, {"atom": "Si100", "bonds_angstrom": {"Si92": 2.322, "Si91": 2.325, "Si99": 2.411}, "bond_angles_degrees": [102.8, 108.3, 111.0]}, {"atom": "Si92", "bonds_angstrom": {"H238": 1.616, "Si100": 2.322, "Si84": 2.346, "Si87": 2.356}, "bond_angles_degrees": [98.6, 101.6, 103.5, 110.9, 110.9, 130.5]}, {"atom": "Si103", "bonds_angstrom": {"O114": 1.59, "O105": 1.638, "H238": 1.661, "Si93": 2.351}, "bond_angles_degrees": [100.8, 101.6, 103.4, 109.3, 110.4, 127.4]}]}, "near_atoms_in_HSE06_angstrom": {"start": {"H238": [-1.55, 1.28, 1.07], "Si92": [0.18, -0.04, -1.35], "Si100": [-1.76, 0.85, -0.33], "Si103": [1.4, -1.56, 0.13], "O114": [1.98, -1.01, 1.54], "O105": [0.28, -2.74, 0.54], "O192": [0.17, 1.13, 2.6], "Hf154": [2.24, 1.23, 2.08], "O115": [3.22, 0.91, 0.34], "Si84": [-1.09, -1.35, -2.89], "O112": [1.25, 3.15, 0.98], "Si99": [-3.41, -0.9, -0.26], "Si87": [1.47, 1.32, -2.84], "Si98": [-0.84, -3.8, -0.1], "Si89": [-2.44, -2.67, -1.48], "Si91": [-2.62, 2.65, -1.55], "O110": [-3.77, -1.36, 1.24], "Hf182": [-0.39, -0.15, 4.18], "Si93": [2.85, -2.73, -1.38], "Hf224": [-0.06, 3.24, 2.75], "O164": [-2.06, 3.53, 2.57], "Si75": [-2.49, 0.01, -4.26], "Si76": [0.14, 2.72, -4.2], "Hf163": [3.11, -1.82, 3.51], "Si83": [-3.94, 1.39, -3.02], "O210": [-2.21, 0.88, 4.61], "O177": [2.25, -3.75, 3.08], "Si96": [-5.17, 0.01, -1.58], "Si102": [3.94, -4.46, -0.2]}, "top, those over 0.1 Å from the start": {"H238": [0.0, 0.0, 0.0], "Si92": [0.18, -0.03, -1.58], "Si100": [-1.8, 0.8, -0.48], "Si84": [-1.17, -1.43, -2.93], "Si87": [1.55, 1.39, -2.9]}, "end, those over 0.1 Å from the start": {"H238": [0.92, -0.55, -0.57], "Si92": [-0.02, 0.18, -1.66], "Si103": [1.6, -1.83, 0.24], "O114": [2.12, -1.17, 1.6], "Si84": [-1.16, -1.39, -2.98], "Si87": [1.52, 1.42, -2.96], "Si93": [2.9, -2.8, -1.46]}}, "other_routes_in_r²SCAN": ["Its top lies 0.03 eV over the given one's.", "Its top lies 0.06 eV over the given one's."], "run_times": ["r²SCAN relaxation in our DFT code (237 atoms): 120 s on 16 vCPUs (AMD EPYC).", "r²SCAN single point with a search for lower states in our DFT code, 4 runs (237 atoms): 243 to 767 s each on 16 vCPUs (AMD EPYC, Intel Xeon).", "sketches of the reaction's routes from a model of springs: 4 s on 2 vCPUs (AMD EPYC).", "searches for saddles and their ends with a learned potential, and not DFT (237 atoms): 45 s on one shared H100.", "r²SCAN single point in our DFT code, 4 runs (237 atoms): 126 to 131 s each on 16 vCPUs (AMD EPYC).", "r²SCAN relaxation of a reaction's end in our DFT code, 8 runs (237 atoms): 165 to 1,712 s each on 16 vCPUs (AMD EPYC, Intel Xeon).", "r²SCAN elastic band in our DFT code, 3 runs (237 atoms): 1,488 to 4,880 s each on 32 vCPUs (AMD EPYC, Intel Xeon).", "HSE06 relaxation in our DFT code (237 atoms): 712 s on 16 vCPUs (AMD EPYC).", "HSE06 single point with a search for lower states in our DFT code (237 atoms): 1,194 s on 32 vCPUs (AMD EPYC).", "HSE06 relaxation of a reaction's end in our DFT code, 2 runs (237 atoms): 862 to 1,195 s each on 32 vCPUs (AMD EPYC, Intel Xeon).", "HSE06 elastic band in our DFT code (237 atoms): 307 s on one H100.", "HSE06 single point with a search for lower states in our DFT code, 3 runs (237 atoms): 56 to 74 s each on one H100.", "HISS single point with a search for lower states in our DFT code, 3 runs (237 atoms): 68 to 86 s each on one H100.", "HISS single point with a search for lower states in our DFT code (237 atoms): 1,365 s on 32 vCPUs (AMD EPYC).", "r²SCAN displacements of hydrogen in our DFT code, 3 runs (237 atoms): 422 to 1,268 s each on 16 vCPUs (AMD EPYC, Intel Xeon)."]}